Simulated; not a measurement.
{"material": "A free film of polar orthorhombic (Pca2₁) ZrO2 with (110) faces, 8 layers of cations thick, at its crystal's own lattice, bare", "series": ["A free film of ZrO2, about 1.5 nm thick, at its crystal's own lattice, bare. What changes is the phase and its face.", "A free film of a compound in the phase polar orthorhombic (Pca2₁) with (110) faces, 8 layers of cations thick, at its crystal's own lattice, bare. What changes is the compound.", "A free film of ZrO2 with faces that come from the fluorite cube's {110}, 8 layers of cations thick, at its crystal's own lattice, bare. What changes is the phase and its face.", "A free film of polar orthorhombic (Pca2₁) ZrO2 with (110) faces, at its crystal's own lattice, bare. What changes is the thickness.", "A free film of polar orthorhombic (Pca2₁) ZrO2 with (110) faces, 8 layers of cations thick, bare. What changes is the strain.", "A free film of polar orthorhombic (Pca2₁) ZrO2 with (110) faces, 8 layers of cations thick, at its crystal's own lattice, with both faces ended alike. What changes is the ending.", "A free film of polar orthorhombic (Pca2₁) ZrO2 with (110) faces, 8 layers of cations thick, at its crystal's own lattice, bare. What changes is the cell, in which a larger one allows more reconstructions."], "method": "Plane-wave PAW DFT in VASP 6.6.1, with static nuclei and a 600 eV cutoff, on a neutral periodic film of Zr16O32 with 14 Å of vacuum and a dipole correction. It was cut from the crystal's r²SCAN+rVV10 structure (indexed on a cell of 5.273, 5.062 and 5.085 Å at 90.0°, 90.0° and 90.0°), with a face of 5.085 × 7.310 Å at 90.0°. Energies are on a 2×1 k-mesh that is shifted off Γ. Levels are on a 2×2 one with Γ, which can miss a band's edge, and so are HSE06's energies, as differences from r²SCAN+rVV10's. One-shot HSE06 is HSE06's energy and levels on r²SCAN+rVV10's orbitals, without self-consistency. There is no vibrational energy, substrate or electrode. The learned potential PET-MAD, with an electrostatic term of ours, relaxed 237 arrangements of a face on 1 cut between the layers of cations, with the inside held, and then 20 whole films. It also relaxed 7 starts made from the forms that like films take at another thickness or strain, in a smaller cell or in a like compound. With steps from PET-MAD, r²SCAN+rVV10 relaxed 1 structure. No larger cell was searched, and no other phase unless this film or a like one fell into it. Every atom was free, with no symmetry. The other functionals' values are single points on that structure and on its crystal's. By our own marks, a film keeps its phase if at most a twentieth of its middle layers' bonds break, as few are new, and as vectors they lie within 0.35 Å of the crystal's on average. A bond that moves by over 1.2 Å counts as broken.", "known_errors": ["r²SCAN+rVV10's bare surface energies, as means over Wulff shapes, against 17 measured on oxides, nearly all by calorimetry on powders: 28% off on average (our mark is 25%), and 7 are too large in size; the changes between them are 79% off (mark 50%), and 37 of 49 go the right way. This missed our marks. The measurements disagree too: monoclinic ZrO2 has 3.45 J/m² by its heat of solution (Radha et al., 2009), and 1.93 by that of adsorbing water (Drazin and Castro, 2015).", "r²SCAN+rVV10's shifts of the outer atoms, against 18 from diffraction on TiO2, Al2O3, MgO and ZnO: 64% off on average (our mark is 40%), and 12 are too large in size; 16 of 18 have the right sign. This missed our marks.", "The crystals' ionisation energies in HSE06, one-shot or self-consistent, against 9 from photoemission on oxides and GaN: 7% off on average (our mark is 10%), and 3 are too large in size; the changes between them are 71% off (mark 50%), and 24 of 27 go the right way. This missed our marks.", "A search with twice the effort, from another seed, found a lower form, by over 0.02 J/m², in 0 of 40 bare films that keep their phase. The largest gain was 0.00 J/m², or 0% of their mean surface energy.", "The records give the forms so found, but a film with no such start may have missed as much.", "In PBEsol, Quantum ESPRESSO's energies for each area differ from VASP's by 1.1% on average, in 82 of our bare films.", "On average over the 319 of our bare ZrO2 films that had both, one-shot HSE06 differs from self-consistent HSE06 by 0.2% in the energy for each area, +0.05 eV (+0.6%) in the ionisation energy and +0.12 eV (+2.4%) in the gap."], "thickness_at_the_crystal's_density_nm": 1.46, "r²SCAN+rVV10_phase": "Of the 78 bonds that its middle has as cut, it has broken 0, and it has made 0 new. As vectors they lie 0.08 Å from the crystal's. The coordination there is 6.8. So it keeps its phase.", "energies": {"about": "The film's energy over that of its crystal, for the area of its two faces, so it's their mean.", "surface_energy_J_per_m2": {"r²SCAN+rVV10": 1.885, "r²SCAN": 1.654, "PBEsol": 1.527, "LDA": 1.723, "one-shot HSE06": 1.532, "HSE06": 1.53, "spread_as_percent_of_the_main_value": 19}, "the_compound's_usual_phase": "monoclinic (P2₁/c)", "the_film's_energy_over_that_phase's_crystal_meV_per_cation": {"r²SCAN+rVV10": 581.4, "r²SCAN": 529.5, "PBEsol": 495.0, "LDA": 539.6, "one-shot HSE06": 506.5, "HSE06": 506.2}, "its_own_crystal's_part_of_that_meV_per_cation": {"r²SCAN+rVV10": 34.8, "r²SCAN": 50.0, "PBEsol": 52.3, "LDA": 40.1, "one-shot HSE06": 62.4, "HSE06": 62.7}}, "r²SCAN+rVV10_stress": {"about": "The film's stress beyond its crystal's, as the mean of its two faces. It's positive where a face would shrink, and x is along the cell's first axis.", "surface_stress_N_per_m": {"xx": -2.3, "yy": 0.77, "xy": -0.02}}, "r²SCAN+rVV10_polarisation": {"cations'_mean_shift_against_the_anions_along_x_y_and_the_normal_A": {"in_the_crystal": [-0.289, 0.0, 0.0], "in_the_film's_middle": [-0.283, 0.0, 0.0]}, "about_that_shift": "The film's is the crystal's, plus the mean change in each middle cation's offset from the centre of the 8 anions that are its nearest in the unstrained crystal.", "that_shift_in_the_middle_along_the_crystal's_as_percent_of_it": 98}, "levels_eV": {"the_top's_vacuum_over_the_bottom's": {"r²SCAN+rVV10": 0.0, "r²SCAN": 0.0, "PBEsol": 0.0, "LDA": 0.0, "HSE06": -0.01}, "about_the_edges": "Against the vacuum beside each face. The film's own edges are its last filled and first empty levels, wherever in the film they lie. The crystal's edges are those of the bulk, placed by the mean potential at the middle layers' cations, so they leave out surface states and confinement.", "the_film's_own_edges": {"r²SCAN+rVV10": {"top": {"ionisation_energy": 5.82, "electron_affinity": 1.84}, "bottom": {"ionisation_energy": 5.83, "electron_affinity": 1.85}, "gap": 3.98}, "one-shot HSE06": {"top": {"ionisation_energy": 6.57, "electron_affinity": 1.39}, "bottom": {"ionisation_energy": 6.58, "electron_affinity": 1.4}, "gap": 5.18}, "HSE06": {"top": {"ionisation_energy": 6.5, "electron_affinity": 1.43}, "bottom": {"ionisation_energy": 6.5, "electron_affinity": 1.44}, "gap": 5.07}}, "the_crystal's_edges": {"r²SCAN+rVV10": {"top": {"ionisation_energy": 6.1, "electron_affinity": 1.72}, "bottom": {"ionisation_energy": 6.11, "electron_affinity": 1.72}, "gap": 4.38}, "one-shot HSE06": {"top": {"ionisation_energy": 6.85, "electron_affinity": 1.24}, "bottom": {"ionisation_energy": 6.85, "electron_affinity": 1.24}, "gap": 5.61}, "HSE06": {"top": {"ionisation_energy": 6.78, "electron_affinity": 1.27}, "bottom": {"ionisation_energy": 6.78, "electron_affinity": 1.28}, "gap": 5.5}}}, "r²SCAN+rVV10_structure": {"about": "Coordinations are Hoppe's effective ones, with their weighted bond lengths. An anion's charge is Bader's, with its hydrogens'. A face's anions are those down to 1.2 Å under its outer layer of cations.", "space_group_within_0.05_A": "P2_1", "its_cut_leaves_two_like_faces": true, "the_crystal": {"coordination": 6.8, "bond_A": 2.148, "bader_charge_e": 2.68, "anions": ["4 O on 3 cations at 2.12 Å, -1.33 e", "4 O on 4 cations at 2.19 Å, -1.35 e"]}, "layers_of_cations_from_the_top": {"coordination": [5.2, 6.6, 6.8, 6.8, 6.8, 6.8, 6.6, 5.2], "bond_A": [2.075, 2.143, 2.144, 2.148, 2.148, 2.144, 2.143, 2.075], "bader_charge_e": [2.59, 2.67, 2.68, 2.68, 2.68, 2.68, 2.67, 2.59]}, "spacings_between_them_A": [1.325, 2.215, 1.511, 2.123, 1.51, 2.216, 1.324], "their_changes_from_the_crystal's_percent": [-17.2, 8.0, -5.6, 3.5, -5.6, 8.0, -17.3], "each_face's_anions_and_any_foreign_ones_inside": {"top": ["1 O on 2 cations at 2.01 Å, -1.26 e", "4 O on 3 cations at 2.12 Å, -1.32 e"], "bottom": ["1 O on 2 cations at 2.01 Å, -1.26 e", "4 O on 3 cations at 2.12 Å, -1.32 e"]}, "cell_A": [[5.085, 0.0, 0.0], [0.0, 7.31, 0.0], [0.0, 0.0, 27.1]], "fractional_positions": {"O": "0.5075 0.5240 0.7423; 0.0690 0.1253 0.7410; 0.9898 0.5083 0.7348; 0.5772 0.0031 0.7221; 0.0967 0.7964 0.6926; 0.4956 0.2939 0.6648; 0.5967 0.6876 0.6604; 0.9916 0.2841 0.6601; 0.4966 0.0010 0.6093; 0.1056 0.6064 0.6078; 0.9957 0.9861 0.6041; 0.6068 0.4864 0.5761; 0.1071 0.2790 0.5590; 0.4972 0.7805 0.5299; 0.6064 0.1577 0.5269; 0.9974 0.7632 0.5259; 0.4974 0.4817 0.4740; 0.1064 0.0872 0.4730; 0.9972 0.4643 0.4700; 0.6073 0.9659 0.4408; 0.1065 0.7585 0.4238; 0.4957 0.2587 0.3958; 0.6056 0.6385 0.3921; 0.9965 0.2440 0.3907; 0.4916 0.9609 0.3398; 0.0967 0.5572 0.3395; 0.9955 0.9510 0.3352; 0.5967 0.4486 0.3073; 0.0762 0.2418 0.2777; 0.4896 0.7367 0.2651; 0.5683 0.1200 0.2589; 0.0071 0.7209 0.2577", "Zr": "0.7414 0.7411 0.7260; 0.7600 0.2791 0.7249; 0.2462 0.5256 0.6770; 0.2412 0.0488 0.6762; 0.7409 0.2345 0.5978; 0.7492 0.7585 0.5920; 0.2459 0.0106 0.5413; 0.2450 0.5268 0.5369; 0.7451 0.7180 0.4630; 0.7458 0.2342 0.4586; 0.2493 0.4864 0.4079; 0.2408 0.0103 0.4022; 0.7412 0.1961 0.3237; 0.7460 0.7193 0.3229; 0.2599 0.9659 0.2750; 0.2412 0.5037 0.2738"}}, "run_times": ["a crystal's r²SCAN+rVV10 relaxation in VASP, with steps from PET-MAD, 2 runs (12 atoms): 274 to 1,361 s each on 16 vCPUs (AMD EPYC).", "a search of the faces with the learned potential PET-MAD, 2 runs (48 atoms): 100 to 159 s each on 16 vCPUs (AMD EPYC, Intel Xeon).", "a film's r²SCAN+rVV10 relaxation in VASP, with steps from PET-MAD (48 atoms): 347 s on 16 vCPUs (AMD EPYC).", "relaxations with the learned potential PET-MAD, 3 runs (48 atoms): 34 to 105 s each on 8 vCPUs (AMD EPYC, Intel Xeon).", "a film's single points in VASP, in r²SCAN+rVV10, r²SCAN, PBEsol and the LDA, with Bader's charges by critic2 (48 atoms): 791 s on 16 vCPUs (AMD EPYC).", "a film's one-shot HSE06 single point in VASP, after one in r²SCAN+rVV10 (48 atoms): 756 s on 16 vCPUs (AMD EPYC).", "a film's HSE06 single point in VASP, after one in r²SCAN+rVV10 (48 atoms): 3,651 s on 32 vCPUs (AMD EPYC).", "a crystal's single points in VASP, in r²SCAN+rVV10, r²SCAN, PBEsol and the LDA, with Bader's charges by critic2 (12 atoms): 159 s on 8 vCPUs (AMD EPYC).", "a crystal's one-shot HSE06 single point in VASP, after one in r²SCAN+rVV10, 3 runs (12 atoms): 171 to 278 s each on 8 vCPUs (AMD EPYC).", "a crystal's HSE06 single point in VASP, after one in r²SCAN+rVV10, 3 runs (12 atoms): 888 to 1,197 s each on 32 vCPUs (AMD EPYC).", "a crystal's single points in VASP, in r²SCAN+rVV10, r²SCAN, PBEsol and the LDA, with Bader's charges by critic2, 2 runs (12 atoms): 179 to 240 s each on 16 vCPUs (AMD EPYC)."]}